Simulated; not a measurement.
{"material": "amorphous Be₀.₆Hf₀.₄O₁.₄ on 4H-SiC", "family": "amorphous insulators on GaN and silicon carbide", "design": {"channel": "4H-SiC", "host": "Be", "guest": "Hf", "share": 0.4, "nitrogen": 0}, "what": "one cell of amorphous Be₀.₆Hf₀.₄O₁.₄", "formula": "Be30Hf20O70", "method": "Quenched from the melt with the learned potential PET-MAD, which also gave the vibrations, and relaxed with its cell in r²SCAN (our DFT code). The gap with vibrations is from one snapshot, so its difference from the gap at rest is noisy. A gap is at Γ. It passes over one filled level for every 20 anions, and up to as many empty ones that are spread over fewer than ten atoms. The optical permittivity is from r²SCAN in VASP.", "check_against_measurements": {"summary": "Barriers for holes were compared with 18 photoemission values from three groups, mostly of simple oxides on GaN. A change of insulator within one group's values was 0.63 eV off, against 1.03 eV for predicting no change, but among the metal oxides alone it was hardly better than predicting no change. Barriers for electrons failed the same check (1.6 eV off, no better than no change), and oxynitrides, the interface's own dipole and the other properties are unchecked.", "properties": {"barrier for holes": {"bar": "missed, with an error in a change of 0.63 eV, where 0.5 was allowed and predicting no change gives 1.03", "least_change_taken_as_resolved": "0.65 eV"}}, "failed": {"barrier for electrons": "an error in a change of 1.63 eV, against a bar of 0.50 and 1.60 for predicting no change"}}, "known_limit": "Against 12 measured cases on GaN and SiC, ten of this method's conduction edges were within about 0.8 eV, as often high as low. MgO's was about 3 eV too low, and that of an oxide of Al and Ti 1.5 eV too high. So a change in the barrier for electrons between insulators was no better than predicting none.", "caveats": ["By our own rule, a cell is partly crystallised if its cations' strongest Bragg peak is over half a perfect crystal's. Glassy ones have 0.15 to 0.4 of it, and some lie between.", "The hybrid's gaps of these glasses can miss those of real films by about 2 eV either way. Silica's is 9.9 eV against a measured 8.9 (Afanas'ev and Stesmans, 2000), and MgO's barriers on GaN are 2.3 eV for holes and 0.1 for electrons, against a measured 1.2 and 2.8 (Supardan and colleagues, 2019)."], "quench_ps": 15.0, "partly_crystallised": false, "density_g_cm3": 6.324, "optical_permittivity_zz": 3.495, "gap_ev": {"r2scan": 5.067, "hse06": 6.184, "dielectric_dependent_pbe0": 7.292, "dielectric_dependent_pbe0_with_vibrations": 7.024}, "cations": {"Be": {"anions_around": 3.633, "median_bond_angstrom": 1.611}, "Hf": {"anions_around": 6.5, "median_bond_angstrom": 2.107}}, "largest_force_left_ev_angstrom": 0.04, "structure_from_learned_potential": {"lattice_angstrom": [[10.948, 0.0, 0.0], [0.0, 10.948, 0.0], [0.0, 0.0, 10.948]], "sites_fractional": [["Hf", 0.8463, 0.0537, 0.9706], ["Be", 0.8697, 0.7393, 0.5418], ["Hf", 0.1502, 0.0867, 0.1395], ["Be", 0.4815, 0.622, 0.2426], ["Hf", 0.4079, 0.2652, 0.5272], ["O", 0.5423, 0.4953, 0.2182], ["O", 0.8595, 0.3617, 0.1866], ["O", 0.8959, 0.1993, 0.8576], ["O", 0.8279, 0.9814, 0.8037], ["Be", 0.3458, 0.9652, 0.2975], ["O", 0.5391, 0.8523, 0.5188], ["Be", 0.2138, 0.5279, 0.2073], ["O", 0.8691, 0.3629, 0.411], ["O", 0.739, 0.7607, 0.1754], ["Hf", 0.8182, 0.1383, 0.6908], ["Be", 0.4437, 0.9842, 0.5118], ["O", 0.9008, 0.6255, 0.0308], ["Be", 0.7937, 0.3315, 0.5252], ["O", 0.2191, 0.2294, 0.0226], ["Hf", 0.2518, 0.7606, 0.156], ["O", 0.2083, 0.1308, 0.7975], ["O", 0.2386, 0.2367, 0.5597], ["O", 0.6698, 0.2641, 0.5568], ["O", 0.6247, 0.8442, 0.7501], ["O", 0.2809, 0.6679, 0.9973], ["O", 0.182, 0.7097, 0.6604], ["Hf", 0.2549, 0.739, 0.8262], ["O", 0.3351, 0.6064, 0.2545], ["Hf", 0.5849, 0.2934, 0.9268], ["O", 0.1171, 0.6317, 0.1591], ["O", 0.4132, 0.3783, 0.9323], ["O", 0.1469, 0.4993, 0.3395], ["Be", 0.4454, 0.7746, 0.4409], ["O", 0.3349, 0.6975, 0.4839], ["O", 0.3383, 0.9281, 0.4334], ["O", 0.3969, 0.4533, 0.5898], ["O", 0.238, 0.4395, 0.0929], ["O", 0.6748, 0.2024, 0.7859], ["Be", 0.466, 0.3819, 0.2453], ["Hf", 0.6726, 0.0878, 0.4377], ["O", 0.8832, 0.3309, 0.6358], ["Hf", 0.8588, 0.4533, 0.0241], ["Hf", 0.3748, 0.0521, 0.798], ["Be", 0.1262, 0.3357, 0.0962], ["Be", 0.1346, 0.4823, 0.7336], ["Hf", 0.0282, 0.6505, 0.3164], ["Be", 0.0463, 0.8505, 0.9961], ["Be", 0.6028, 0.2832, 0.6908], ["Hf", 0.9104, 0.2052, 0.2935], ["O", 0.9308, 0.8147, 0.2828], ["O", 0.0276, 0.3731, 0.9958], ["O", 0.0488, 0.9445, 0.4761], ["O", 0.3734, 0.8772, 0.8659], ["Be", 0.8062, 0.727, 0.3013], ["O", 0.4397, 0.6505, 0.8036], ["O", 0.4381, 0.2813, 0.1467], ["Be", 0.9977, 0.0762, 0.4993], ["Be", 0.6896, 0.1239, 0.1721], ["O", 0.6006, 0.9159, 0.0052], ["O", 0.7066, 0.0003, 0.6098], ["O", 0.0677, 0.7666, 0.8818], ["O", 0.1594, 0.8971, 0.0729], ["Be", 0.8136, 0.7458, 0.0524], ["Be", 0.8465, 0.4453, 0.2993], ["O", 0.4871, 0.1138, 0.4497], ["Be", 0.5791, 0.9204, 0.642], ["Be", 0.2458, 0.5314, 0.9777], ["O", 0.658, 0.9327, 0.3401], ["O", 0.2189, 0.949, 0.6659], ["O", 0.2333, 0.5233, 0.8304], ["O", 0.5944, 0.4123, 0.7741], ["Hf", 0.1942, 0.838, 0.522], ["O", 0.7685, 0.7459, 0.4442], ["Hf", 0.5621, 0.7666, 0.8991], ["O", 0.0758, 0.3521, 0.7471], ["Be", 0.3362, 0.3254, 0.0475], ["Be", 0.0377, 0.9024, 0.339], ["O", 0.0212, 0.1232, 0.6433], ["Hf", 0.9051, 0.6707, 0.8345], ["Hf", 0.0719, 0.3071, 0.5558], ["O", 0.5356, 0.6762, 0.077], ["O", 0.3115, 0.0859, 0.2328], ["Be", 0.1451, 0.0648, 0.6874], ["O", 0.6666, 0.4401, 0.0195], ["Be", 0.9069, 0.9286, 0.1857], ["Be", 0.5662, 0.0557, 0.0198], ["O", 0.6898, 0.1602, 0.023], ["Be", 0.762, 0.8808, 0.7197], ["O", 0.852, 0.4834, 0.842], ["Be", 0.4337, 0.1461, 0.187], ["O", 0.3973, 0.3776, 0.3716], ["O", 0.9102, 0.8733, 0.0405], ["O", 0.855, 0.1119, 0.4725], ["O", 0.0286, 0.0793, 0.9931], ["Be", 0.6437, 0.8095, 0.4263], ["O", 0.8503, 0.7675, 0.6821], ["O", 0.4547, 0.2465, 0.7023], ["Be", 0.9299, 0.4275, 0.7375], ["O", 0.5343, 0.7282, 0.3319], ["O", 0.006, 0.5618, 0.714], ["O", 0.8623, 0.5836, 0.2925], ["O", 0.1571, 0.8049, 0.3244], ["Hf", 0.3004, 0.5251, 0.4434], ["O", 0.3919, 0.8691, 0.2034], ["O", 0.0094, 0.6903, 0.502], ["Be", 0.0805, 0.6182, 0.6043], ["O", 0.4757, 0.1251, 0.9328], ["O", 0.5488, 0.0619, 0.1686], ["Be", 0.5886, 0.5383, 0.0937], ["O", 0.0695, 0.2452, 0.1939], ["O", 0.4608, 0.0046, 0.6526], ["O", 0.7423, 0.7266, 0.9178], ["Hf", 0.4236, 0.4717, 0.769], ["O", 0.0202, 0.0162, 0.2489], ["Hf", 0.5821, 0.8573, 0.1867], ["Hf", 0.0773, 0.2292, 0.8868], ["O", 0.8185, 0.0465, 0.1635], ["O", 0.0493, 0.1934, 0.4202], ["O", 0.1551, 0.4856, 0.5727], ["O", 0.7121, 0.1948, 0.2952]]}, "structure_after_r2scan": {"lattice_angstrom": [[10.869, -0.014, 0.08], [-0.014, 10.702, -0.045], [0.08, -0.045, 11.199]], "sites_fractional": [["Hf", 0.8429, 0.0493, 0.9712], ["Be", 0.8677, 0.7363, 0.5403], ["Hf", 0.1492, 0.0873, 0.1409], ["Be", 0.4799, 0.6167, 0.2593], ["Hf", 0.4329, 0.2693, 0.5282], ["O", 0.5496, 0.4994, 0.2177], ["O", 0.8552, 0.3613, 0.1856], ["O", 0.8973, 0.1961, 0.8581], ["O", 0.8272, 0.9767, 0.8046], ["Be", 0.3441, 0.9644, 0.3006], ["O", 0.5408, 0.8555, 0.5157], ["Be", 0.2156, 0.5226, 0.2124], ["O", 0.8471, 0.3665, 0.4074], ["O", 0.739, 0.7546, 0.1723], ["Hf", 0.8217, 0.1358, 0.6944], ["Be", 0.4434, 0.9844, 0.5126], ["O", 0.9053, 0.6268, 0.0265], ["Be", 0.7837, 0.3349, 0.5261], ["O", 0.2216, 0.2259, 0.0236], ["Hf", 0.2532, 0.7573, 0.1542], ["O", 0.2063, 0.1292, 0.7965], ["O", 0.2569, 0.2339, 0.5544], ["O", 0.6488, 0.2787, 0.5562], ["O", 0.6224, 0.8419, 0.746], ["O", 0.2771, 0.6707, 0.9936], ["O", 0.1812, 0.7073, 0.6618], ["Hf", 0.2553, 0.7428, 0.8234], ["O", 0.3361, 0.6022, 0.2572], ["Hf", 0.5872, 0.3004, 0.9262], ["O", 0.1185, 0.6257, 0.1643], ["O", 0.4134, 0.3818, 0.9348], ["O", 0.1486, 0.4941, 0.3432], ["Be", 0.4382, 0.7832, 0.4382], ["O", 0.3324, 0.6955, 0.4831], ["O", 0.3407, 0.9225, 0.4332], ["O", 0.4022, 0.458, 0.5904], ["O", 0.2406, 0.4398, 0.0937], ["O", 0.6761, 0.2065, 0.7826], ["Be", 0.4728, 0.3827, 0.2459], ["Hf", 0.6748, 0.077, 0.4356], ["O", 0.8762, 0.328, 0.6333], ["Hf", 0.8604, 0.4531, 0.0255], ["Hf", 0.3802, 0.0636, 0.7951], ["Be", 0.1285, 0.3364, 0.0967], ["Be", 0.1297, 0.481, 0.7382], ["Hf", 0.0296, 0.6476, 0.319], ["Be", 0.0467, 0.8487, 0.9972], ["Be", 0.6036, 0.2921, 0.6958], ["Hf", 0.9095, 0.2117, 0.2975], ["O", 0.9301, 0.815, 0.2809], ["O", 0.0318, 0.3748, 0.9987], ["O", 0.0462, 0.9447, 0.4718], ["O", 0.3741, 0.885, 0.8639], ["Be", 0.8072, 0.727, 0.2977], ["O", 0.436, 0.6527, 0.8027], ["O", 0.4376, 0.2842, 0.1485], ["Be", 0.9953, 0.0779, 0.4974], ["Be", 0.6895, 0.1255, 0.1725], ["O", 0.6077, 0.9205, 0.0023], ["O", 0.7097, 0.9997, 0.6106], ["O", 0.0668, 0.7695, 0.8803], ["O", 0.1582, 0.8952, 0.0754], ["Be", 0.815, 0.7446, 0.0504], ["Be", 0.8325, 0.4463, 0.2968], ["O", 0.4892, 0.109, 0.4448], ["Be", 0.5801, 0.9198, 0.6396], ["Be", 0.2438, 0.5308, 0.9776], ["O", 0.6614, 0.9263, 0.3337], ["O", 0.2196, 0.9447, 0.6619], ["O", 0.229, 0.5193, 0.8324], ["O", 0.5948, 0.4213, 0.7778], ["Hf", 0.1885, 0.8342, 0.5217], ["O", 0.7688, 0.7421, 0.4424], ["Hf", 0.5609, 0.7698, 0.8963], ["O", 0.0709, 0.3477, 0.7493], ["Be", 0.3387, 0.3267, 0.0496], ["Be", 0.0369, 0.904, 0.3368], ["O", 0.0244, 0.118, 0.6397], ["Hf", 0.904, 0.6698, 0.8326], ["Hf", 0.09, 0.2977, 0.5637], ["O", 0.5348, 0.6835, 0.0686], ["O", 0.3089, 0.0855, 0.2354], ["Be", 0.1443, 0.0586, 0.6902], ["O", 0.667, 0.4468, 0.0198], ["Be", 0.9056, 0.9291, 0.1849], ["Be", 0.5682, 0.0613, 0.0196], ["O", 0.6908, 0.1668, 0.023], ["Be", 0.7614, 0.8775, 0.7188], ["O", 0.8549, 0.4766, 0.8459], ["Be", 0.4317, 0.1465, 0.1886], ["O", 0.412, 0.378, 0.3746], ["O", 0.9106, 0.8713, 0.0422], ["O", 0.8536, 0.1139, 0.4721], ["O", 0.0257, 0.0802, 0.9983], ["Be", 0.6411, 0.8022, 0.4212], ["O", 0.849, 0.763, 0.6788], ["O", 0.4514, 0.2533, 0.7102], ["Be", 0.9262, 0.4212, 0.7356], ["O", 0.5327, 0.7271, 0.3349], ["O", 0.0028, 0.5591, 0.7116], ["O", 0.8626, 0.5842, 0.2877], ["O", 0.1571, 0.8061, 0.322], ["Hf", 0.3017, 0.5193, 0.4463], ["O", 0.3927, 0.8674, 0.2067], ["O", 0.0124, 0.6884, 0.5029], ["Be", 0.0803, 0.615, 0.6056], ["O", 0.4783, 0.1284, 0.933], ["O", 0.5482, 0.063, 0.1657], ["Be", 0.5886, 0.547, 0.0936], ["O", 0.0707, 0.2506, 0.1962], ["O", 0.4627, 0.0095, 0.6501], ["O", 0.7428, 0.7276, 0.9158], ["Hf", 0.4196, 0.4692, 0.7682], ["O", 0.0154, 0.0206, 0.2503], ["Hf", 0.5826, 0.8562, 0.1802], ["Hf", 0.0773, 0.2283, 0.8917], ["O", 0.8136, 0.0436, 0.1588], ["O", 0.0478, 0.2019, 0.4227], ["O", 0.1576, 0.4819, 0.5759], ["O", 0.7098, 0.1892, 0.2976]]}, "run_times": ["r²SCAN and HSE06 on the channel's crystal in our DFT code (8 atoms): 8 s on 16 vCPUs (Intel Xeon).", "melt, quench and vibrations of the glass with PET-MAD, 6 runs (120 atoms): 1,316 to 4,186 s each on 4 vCPUs (AMD EPYC, Intel Xeon).", "r²SCAN relaxation of the glass in our DFT code, 6 runs (120 atoms): 196 to 1,055 s each on 16 vCPUs (AMD EPYC, Intel Xeon).", "levels of the glass in our DFT code, once with HSE06 and twice with dielectric-dependent PBE0, 6 runs (120 atoms): 458 to 954 s each on 16 vCPUs (AMD EPYC, Intel Xeon).", "melt and quench of the insulator on the channel with PET-MAD, 10 runs (288 atoms): 1,137 to 2,599 s each on 16 vCPUs (AMD EPYC).", "r²SCAN relaxation of the stack in our DFT code, 10 runs (384 atoms): 212 to 496 s each on 16 vCPUs (Intel Xeon)."]}